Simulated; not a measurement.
{"formula": "K2Mg2PoO6", "space_group": "C2/m", "property": "spin–orbit splittings at the band edges", "method": {"name": "r²SCAN with spin–orbit coupling", "program": "dft", "known_error": "In our tests on 11 semiconductors with no atom heavier than tellurium, r²SCAN's split-off energies were typically 5% under the measured ones (in Carrier and Wei, arXiv:cond-mat/0403409), while its gaps are usually too narrow, and its spin splittings have had only one test against measurement (Sakano et al., arXiv:1205.3005)."}, "notes": ["The bands, and so the gap, were made self-consistent with spin–orbit coupling, with no atom moved.", "The crystal has an inversion, which with time reversal keeps every level twofold, so no band's spins are split.", "Coordinates of k are in the reciprocal axes of the conventional cell.", "The remaining notes are on the crystal's structure and ground state.", "Nearly all the compounds of Po from which the hull is built are copies of like elements' compounds, so a missing competing phase is likelier than usual."], "caution": "The crystal's structure or ground state is in some doubt; see the notes after the results.", "values": {"r²SCAN_gap_without_the_coupling_eV": 2.36, "r²SCAN_gap_with_the_coupling_eV": 2.4, "valence_top_at": "zone-boundary point k = (0, 1, 0)", "conduction_bottom_at": "Γ", "valence_spin_splitting_meV": 0, "valence_spin_splitting_coefficient_α_eV_Å": 0, "conduction_spin_splitting_meV": 0, "conduction_spin_splitting_coefficient_α_eV_Å": 0}, "structure": {"cell": {"a": 5.466, "b": 9.365, "c": 6.566, "beta": 107.98}, "sites": [["K", "4g", 0, 0.1745, 0], ["Mg", "4h", 0, 0.335, 0.5], ["Po", "2c", 0, 0, 0.5], ["O", "4i", 0.2571, 0, 0.3283], ["O", "8j", 0.2217, 0.1628, 0.6732]], "relaxed_in": "r²SCAN", "starting_structure": "a guess, made by putting other elements into another crystal's structure, with its cell estimated from like compounds, by learned potentials and a fit to DFT's volumes"}, "ground_state": {"method": "r²SCAN", "program": "dft", "energy_above_hull_meV_per_atom": 0, "magnetic_order": "none"}, "notes_on_the_results": {"notes": ["Without the coupling, neither edge is a threefold level that lies clear of the other bands, so no split-off energy is given.", "The remaining notes are on the crystal's structure and ground state.", "Spin–orbit coupling narrows the gap in r²SCAN little, if at all. In our tests on such compounds of Pb, Bi or Po, that gap was typically 20 to 30% narrower than HSE06's, which may itself be too wide."]}, "run_times": {"this_property": ["r²SCAN+SOC single point with band energies (11 atoms, 63 k-points, with a search for the band edges over many further k-points): 2.2 min on 16 vCPUs (Intel Xeon)."]}}